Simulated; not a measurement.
{"formula": "Sc6InGa5", "space_group": "Immm", "property": "Bader charges", "method": {"name": "r²SCAN, with Bader's analysis of the density", "program": "our DFT code", "known_error": "In our tests on over 100 crystals, our DFT code's and VASP's mean charges of an element differed by 0.01 e in the median, and by about 0.3 e at most, in perchlorates, where our DFT code's match a calculation with all the electrons."}, "notes": ["Sites are numbered by element in the order of the structure's list, and are given only where an element's atoms differ by 0.05 e or more.", "A Bader charge is not an oxidation state: in a salt it's usually smaller, and in an alloy it also counts how the atoms share the space.", "Our own script averages the atoms' charges, and gives any maximum of the density on a bond between two like atoms of a non-metal or metalloid to those atoms.", "Electrons between the atoms, as in an electride, count as an atom's unless the density has a maximum there."], "values": {"mean_charges_e": {"Sc": 1.36, "In": -1.18, "Ga": -1.39}, "charges_of_unlike_sites_e": {"Ga1": -1.37, "Ga2": -1.35, "Ga3": -1.45}, "mean_basin_volumes_Å3": {"Sc": 12.5, "In": 27.9, "Ga": 25.7}}, "structure": {"cell": {"a": 4.77, "b": 6.773, "c": 14.304}, "sites": [["Sc", "4g", 0, 0.2617, 0], ["Sc", "8l", 0, 0.2446, 0.3291], ["In", "2b", 0, 0.5, 0.5], ["Ga", "2c", 0.5, 0.5, 0], ["Ga", "4i", 0, 0, 0.1609], ["Ga", "4j", 0.5, 0, 0.3325]], "relaxed_in": "r²SCAN", "starting_structure": "a calculated one from the Alexandria database"}, "ground_state": {"method": "r²SCAN", "program": "our DFT code", "energy_above_hull_meV_per_atom": 64, "magnetic_order": "none"}, "run_times": {"this_property": ["Our DFT code, r²SCAN single point with Bader charges (12 atoms, 432 k-points): 11 s on 16 vCPUs (AMD EPYC)."]}}